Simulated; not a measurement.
{"step": "TaF5* + Si* → TaF4* + SiF*", "face": "TaSi₂(10-12)", "about": "Part of a network of reactions for the thermal atomic layer deposition of TaSi2 on itself. The slab was cut from the crystal at rev-vdW-DF2's lattice (a = 4.800, c = 6.586 Å), and is 7.6 Å thick, with its lowest 52% of atoms held and Si outermost. In rev-vdW-DF2 it had the lowest surface energy of 24 endings of 6 low-index faces that aren't polar, each in its smallest cell, at chemical potentials midway between those of the film's equilibria with its two neighbouring solids. In rev-vdW-DF2's tests of this slab with Cl, CO and an adatom, a finer k-mesh than the energies' moved an energy of adsorption by up to 0.009 eV (0.6%), a wider cell (where the site was the same) by 0.01 eV (0.7%), and more held layers by 0.06 eV (3.8%), where the percentages are of those energies' mean size.", "method": "Plane-wave PAW DFT in our DFT code. rev-vdW-DF2 made the structures and vibrations, from starts that learned potentials proposed, and r²SCAN+rVV10, optB88-vdW and RPBE are single points on those structures. optB88-vdW is close kin to rev-vdW-DF2, so their agreement shows little, and RPBE has no dispersion, so it binds large fragments too weakly. A star marks what is adsorbed. Each fragment is alone in its cell on a clean face, where a film that grows is crowded and rough. Energies are electronic, with no zero-point energy unless they say so. The slab is Ta27Si60, with its lowest 45 atoms held, in a cell of 1.53 nm² by 25 Å, with a dipole correction. Its k-mesh is 2×2 shifted for structures and 3×3 shifted for energies, which are extrapolated from a Gaussian smearing of 0.2 eV. Each energy had a search for lower electronic states. rev-vdW-DF2's also tested for a magnet, and the other methods have spin only where it found one. Wavenumbers are with the slab held still, so by the reduced mass the stretch of a bond to one of its atoms is too low, by up to about half where that atom is much the lighter. Reactants and products are each at their lowest found, and apart, from runs that aren't among those timed here. For a metal complex that any cycle doses, a whole silane, H2, O2, O3 and N2O, that is only among the forms in which it lands from the gas. Atoms count as bonded within 1.22 times the sum of their covalent radii plus 0.1 Å, and hollows of different stacking aren't told apart.", "search": "The learned potential PET-MAD began 18 scans and 40 guesses with the bonds half made, and refined the lowest, which it also tried at 24 other places. Another learned potential climbed from 32 copies of the lowest tops. DFT tried 3 of the lowest paths, and a lower one may exist. Moves between sites and conformers are taken to be faster than the step. One calculator jumped between all these structures, which is the likely cause of any warning on its trajectory's energy.", "known_errors": ["Against 15 barriers of small molecules on Ru, Rh, Ir and NiAl, derived from measurements (three are those of functionals that match molecular beams, one of them RPBE), the mean absolute error was 0.41 eV (46% of the mean size) in rev-vdW-DF2, 0.50 (55%) in r²SCAN+rVV10, 0.35 (39%) in optB88-vdW and 0.16 (18%) in RPBE. On average rev-vdW-DF2 put the 7 from the gas 0.56 eV (77%) too low, the 5 splittings on the surface 0.29 eV (31%) too low and the 3 recombinations 0.28 eV (22%) too high. In rev-vdW-DF2, 29 differences between them of over 0.2 eV (0.87 on average) were 58% off, and 86% had the right sign. So rev-vdW-DF2 missed our pass mark (0.2 eV and 25%, with differences under 50% off and 85% right in sign). RPBE met it. Trends between faces are barely tested. No measured case had a halogen, a precursor or a large ligand, or was on Mo or a silicide.", "In all 26 whole reactions that were checked against tabulated enthalpies (of metal halides, carbonyls and RuO₄), all four methods put the way from the gaseous precursor to the film too far uphill, by a mean 1.6 to 1.9 eV a molecule (47% to 57% of the mean size). Their spread doesn't show this error, and how it's shared among the steps is unknown.", "A random 162 steps were searched again on PET-MAD alone, about three times as hard and from another seed. In rev-vdW-DF2 its top was over 0.1 eV lower (about 14% of a typical barrier) in 24, and that much higher in 11. Only 10 of the lower ones were converged saddles that lead to the products, and those were at most 0.5 eV lower.", "As a test of the program alone, VASP made r²SCAN+rVV10 single points on the same structures for 1099 steps of smaller fragments without spin. Its barriers differed from our DFT code's by a mean 0.004 eV (0.6% of their mean size), and by at most 0.03."], "outcome": "The top is a saddle that was converged on DFT's forces, with a negative curvature along its mode. DFT relaxations from its two sides gave the structures before and after it. Those could stop at 0.05 eV/Å, so either may be a shelf and no true minimum.", "top_above_the_reactants_eV": {"rev-vdW-DF2": 0.65, "r²SCAN+rVV10": 0.71, "optB88-vdW": 0.72, "RPBE": 0.93, "range": "0.28 eV, 37% of their mean size (0.07 eV without RPBE)"}, "reaction_energy_eV": {"rev-vdW-DF2": -0.61, "r²SCAN+rVV10": -0.69, "optB88-vdW": -0.44, "RPBE": -0.48, "range": "0.25 eV, 45% of their mean size (0.25 eV without RPBE)", "signs": "agree"}, "rates": {"about": "By transition-state theory, at kT/h over the highest in free energy of the top and the two sides, with no tunnelling, diffusion or count of equivalent paths. Where two fragments meet, a constant is per site, and is to be multiplied by both coverages. The adsorbate's atoms vibrate harmonically on a rigid slab, with imaginary modes and those under 50 cm⁻¹ raised to that, which understates the entropy of what is loosely bound.", "°C": [200, 300, 400], "forward": {"rev-vdW-DF2_zero_point_change_to_the_top_eV": -0.02, "rev-vdW-DF2_prefactor_over_the_top_at_300_°C_per_s": "2.4e+12", "log10_rate_constant_per_s": {"rev-vdW-DF2": [5.6, 6.8, 7.7], "r²SCAN+rVV10": [5.0, 6.3, 7.2], "optB88-vdW": [4.9, 6.2, 7.2], "RPBE": [2.7, 4.4, 5.6], "range": [2.9, 2.4, 2.1], "range_without_RPBE": [0.7, 0.6, 0.5]}}, "backward": {"rev-vdW-DF2_zero_point_change_to_the_top_eV": -0.03, "rev-vdW-DF2_prefactor_over_the_top_at_300_°C_per_s": "8.5e+12", "log10_rate_constant_per_s": {"rev-vdW-DF2": [-0.2, 2.1, 3.7], "r²SCAN+rVV10": [-1.6, 1.0, 2.8], "optB88-vdW": [0.9, 3.0, 4.5], "RPBE": [-1.8, 0.8, 2.7], "range": [2.7, 2.2, 1.8], "range_without_RPBE": [2.5, 2.0, 1.7]}}}, "in_rev-vdW-DF2": {"apart": {"TaF5*": "Ta to 1 Si; F to 1 Ta", "Si*": "Si to 3 Si and 1 Ta", "TaF4*": "Ta to 1 Si and 1 Ta; F to 1 Si", "SiF*": "Si to 2 Si and 2 Ta"}, "along_the_path": {"before": {"eV_against_the_top_on_the_structures_mesh": -0.21, "parting_Ta1–F3_Å": 1.9, "forming_F3–Si7_Å": 3.05, "bonded": "Ta to 1 Si; F to 1 Ta; Si to 2 Si and 2 Ta"}, "top": {"eV_against_the_top_on_the_structures_mesh": 0.0, "parting_Ta1–F3_Å": 2.02, "forming_F3–Si7_Å": 2.15, "bonded": "Ta to 1 Si; F to 1 Ta; Si to 1 Si and 2 Ta"}, "after": {"eV_against_the_top_on_the_structures_mesh": -0.57, "parting_Ta1–F3_Å": 3.59, "forming_F3–Si7_Å": 1.61, "bonded": "Ta to 1 Si and 1 Ta; F to 1 Ta; Si to 2 Si and 2 Ta"}}, "at_the_top": {"bonds_to_the_slab_Å": {"Ta1–Si(s)": [2.76], "F5–Ta(s)": [2.32], "Si7–Si(s)": [2.42], "Si7–Ta(s)": [2.53, 2.55]}, "own_bonds_Å": {"Ta1–F2": 1.87, "Ta1–F3": 2.02, "Ta1–F4": 1.86, "Ta1–F5": 2.01, "Ta1–F6": 1.88, "F3–Si7": 2.15}, "bader_charge_e": -0.5, "bader_charges_e": {"Ta1": 2.85, "F2": -0.65, "F3": -0.76, "F4": -0.63, "F5": -0.75, "F6": -0.61, "Si7": 0.04}, "work_function_eV": {"clean": 4.94, "with_it": 5.14}, "d_band_centre_of_the_bonded_atoms_when_clean_eV": 0.61, "largest_move_of_a_slab_atom_Å": 0.18, "wavenumbers_cm-1": "105i 36 40 63 75 88 100 142 153 178 184 248 254 265 272 298 402 444 635 641 672", "structure_Å": "Ta1 0.00 0.00 2.22; F2 -1.83 0.37 2.08; F3 1.99 -0.29 2.35; F4 0.31 1.74 2.83; F5 -0.36 -1.67 1.16; F6 0.01 -1.13 3.72; Si7 3.48 0.31 0.92; Si(s) 0.83 0.74 -0.30; Ta(s) -0.07 -1.87 -1.13; Ta(s) 3.17 1.72 -1.18; Ta(s) 4.57 -1.22 -0.77; Si(s) 5.57 1.22 0.08"}}, "run_times": ["a search for a fragment's poses with the learned potential PET-MAD (93 atoms): 420 s on 16 vCPUs (AMD EPYC).", "a search for a step's saddles with the learned potential PET-MAD (94 atoms): 990 s on 16 vCPUs (AMD EPYC).", "rev-vdW-DF2 search for a saddle and its ends in our DFT code, with the learned potential PET-MAD choosing the steps (94 atoms): 956 s on 16 vCPUs (AMD EPYC).", "rev-vdW-DF2 relaxation of a slab in our DFT code (87 atoms): 36 s on 16 vCPUs (AMD EPYC).", "rev-vdW-DF2 single point on a slab in our DFT code, with a search for lower electronic states, 3 runs (87 to 94 atoms): 24 to 328 s each on 16 vCPUs (AMD EPYC).", "r²SCAN+rVV10 single point on a slab in our DFT code, with a search for lower electronic states, 2 runs (87 to 94 atoms): 135 to 164 s each on 16 vCPUs (AMD EPYC).", "optB88-vdW single point on a slab in our DFT code, with a search for lower electronic states, 2 runs (87 to 94 atoms): 43 to 62 s each on 16 vCPUs (AMD EPYC).", "RPBE single point on a slab in our DFT code, with a search for lower electronic states, 2 runs (87 to 94 atoms): 48 to 49 s each on 16 vCPUs (AMD EPYC).", "searches for saddles and their ends with a learned potential, and not DFT (94 atoms): 31 s on one shared H100.", "rev-vdW-DF2 force constants of an adsorbate by finite differences in our DFT code, 2 runs (94 atoms): 277 to 371 s each on 16 vCPUs (AMD EPYC)."]}